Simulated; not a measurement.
{"formula": "Cu2NiMn3(PO4)6", "space_group": "P1", "property": "effective masses", "method": {"name": "r²SCAN+U without spin–orbit coupling or phonons, as the bare bands' conductivity masses, averaged over each edge's carriers at 300 K", "program": "The DFT code and BoltzTraP2 26.3.1"}, "notes": ["A carrier's mass is the harmonic mean over directions.", "The distance to the next band is the least at one k-point, among the states within 0.1 eV of the edge.", "The moments are held in their order, which a real crystal may have lost at 300 K. Another order, even of nearly the same energy, can halve or double a heavy mass.", "Values are capped at 50 mₑ. A heavier mass is only rough, and the interpolation's noise can make it far too light.", "These masses can depend strongly on the U, and with the same U two codes differed by a quarter in one of our tests. Real carriers in such a crystal may hop as small polarons, which are left out.", "The remaining notes are on the crystal's structure and ground state.", "r²SCAN binds monovalent Cu in oxides too weakly against divalent Cu and the metal, by about 0.1 eV for each Cu atom in our test against measurement. So it makes Cu₂O unstable against CuO and Cu, though the real one is stable.", "r²SCAN+U can choose the wrong magnetic order, or give one to a crystal that really has none."], "caution": "Some of these results are doubtful; see the notes after them.", "values": {"electron_mass_mₑ": 16, "electron_masses_by_direction_mₑ": {"at 7° from [10−1]": 6.4, "at 21° from the normal to the ac plane": 35, "at 2° from [111]": "over 50"}, "electron_density_of_states_mass_mₑ": 8.1, "effective_density_of_conduction_states_at_300_K_per_cm3": 5.8e+20, "distance_to_the_next_conduction_band_of_its_spin_eV": 0.38, "hole_mass_mₑ": 10, "hole_masses_by_direction_mₑ": {"at 15° from [1−10]": 4.3, "at 15° from [01−1]": 16, "at 2° from [111]": "over 50"}, "hole_density_of_states_mass_mₑ": 6.7, "effective_density_of_valence_states_at_300_K_per_cm3": 4.3e+20, "distance_to_the_next_valence_band_of_its_spin_eV": 0.16}, "structure": {"cell": {"a": 8.164, "b": 8.363, "c": 8.381, "alpha": 60.26, "beta": 60.96, "gamma": 60.84}, "sites": [["Cu", "1a", 0, 0, 0], ["Cu", "1a", 0.4989, 0.512, 0.4912], ["Ni", "1a", 0.5878, 0.1426, 0.1333], ["Mn", "1a", 0.0765, 0.6426, 0.6393], ["Mn", "1a", 0.4269, 0.8551, 0.8566], ["Mn", "1a", 0.9295, 0.3551, 0.3541], ["P", "1a", 0.2454, 0.2453, 0.9603], ["P", "1a", 0.2573, 0.9577, 0.5382], ["P", "1a", 0.2697, 0.5335, 0.2461], ["P", "1a", 0.7469, 0.4706, 0.7382], ["P", "1a", 0.7587, 0.036, 0.4589], ["P", "1a", 0.7665, 0.7478, 0.0291], ["O", "1a", 0.0598, 0.3003, 0.1267], ["O", "1a", 0.0658, 0.1229, 0.5062], ["O", "1a", 0.0821, 0.489, 0.3097], ["O", "1a", 0.2249, 0.0661, 0.962], ["O", "1a", 0.2365, 0.953, 0.7361], ["O", "1a", 0.2425, 0.3995, 0.7557], ["O", "1a", 0.2428, 0.7291, 0.0736], ["O", "1a", 0.2654, 0.7462, 0.5873], ["O", "1a", 0.273, 0.5815, 0.4056], ["O", "1a", 0.4369, 0.2023, 0.9755], ["O", "1a", 0.4423, 0.9786, 0.3761], ["O", "1a", 0.4602, 0.3784, 0.2028], ["O", "1a", 0.5528, 0.6272, 0.8], ["O", "1a", 0.5691, 0.0031, 0.6241], ["O", "1a", 0.5703, 0.806, 0.0024], ["O", "1a", 0.7223, 0.4432, 0.5785], ["O", "1a", 0.7347, 0.2456, 0.4313], ["O", "1a", 0.7485, 0.588, 0.2339], ["O", "1a", 0.7874, 0.2799, 0.9001], ["O", "1a", 0.7895, 0.0307, 0.2682], ["O", "1a", 0.799, 0.9166, 0.0218], ["O", "1a", 0.9209, 0.5461, 0.6368], ["O", "1a", 0.9427, 0.6581, 0.8817], ["O", "1a", 0.9438, 0.8918, 0.5156]], "relaxed_in": "r²SCAN+U (U = 2.4 eV on Ni and 1.7 eV on Mn)", "starting_structure": "a calculated one from the Materials Project"}, "ground_state": {"method": "r²SCAN+U", "program": "dft", "energy_above_hull_meV_per_atom": 65, "magnetic_order": "antiferromagnetic", "kind_of_order_is_decided_in_this_method": false}, "notes_on_the_results": {"notes": ["Electrons: 6.39 mₑ at 7° from [10−1], 35.2 at 21° from the normal to the ac plane and 490 at 2° from [111], with a harmonic mean of 16.1. Their density-of-states mass, with all bands and valleys, is 8.15 mₑ. At the edge's own wavevector, the next band of its spin lies 0.44 eV higher. Among the states within 0.1 eV of the edge, that vertical distance falls to about 0.38 eV.", "Holes: 4.35 mₑ at 15° from [1−10], 16.1 at 15° from [01−1] and 6700 at 2° from [111], with a harmonic mean of 10.3. Their density-of-states mass, with all bands and valleys, is 6.66 mₑ. At the edge's own wavevector, the next band of its spin lies 0.26 eV lower. Among the states within 0.1 eV of the edge, that vertical distance falls to about 0.16 eV.", "HSE06 puts a band edge in another valley, so the masses may differ from these.", "The gap of these bands, 0.42 eV, is well under HSE06's, 1.91, but HSE06 can overstate the gaps of such compounds, so either may be the nearer.", "The real crystal may be a metal, without these band edges.", "The magnetic cell is twice as large as the crystal's primitive cell. That folds the bands, so the next band can be the same one, brought from another wavevector.", "The remaining notes are on the crystal's structure and ground state.", "The crystal's relaxation began in space group R3 with 36 atoms in the primitive cell, and didn't keep that symmetry.", "The magnetic order is undecided, since the lowest states are too close to rank with confidence.", "The gap depends on the order: in r²SCAN+U and on the same k-points, another state, with a net moment of 3.0 μB per formula unit, has a gap that is 0.07 eV narrower.", "The crystal has moments on Cu, which has no U, and in our tests on such compounds the gap in r²SCAN+U was typically a third of HSE06's."], "on_the_method": {"known_error": "We have no test on magnets or on bands as narrow as its electrons' and holes', whose masses depend strongly on the functional and the U, and whose real carriers often hop as small polarons."}}, "run_times": {"this_property": ["r²SCAN+U single point with band energies, 6 runs (72 atoms, 64 k-points, spin-polarised): from 4.5 min (bands at 38 k-points) to 11 min (bands at 160 k-points) on 16 vCPUs (AMD EPYC), summing to 57 min.", "BoltzTraP2, band interpolation and Boltzmann transport (72 atoms, 16 bands, 180 irreducible k-points): 3 s on 4 vCPUs (AMD EPYC).", "Together these used 15 vCPU-hours."]}}